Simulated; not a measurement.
{"fragment": "HCN", "formula": "CHN", "face": "Cu(111)", "about": "Part of a network of reactions for the thermal atomic layer deposition of Cu on itself. The slab was cut from the crystal at rev-vdW-DF2's lattice (a = 3.608 Å), and is 6.2 Å thick, with its lowest 50% of atoms held. In rev-vdW-DF2's tests of this slab with Cl, CO and an adatom, a finer k-mesh than the energies' moved an energy of adsorption by up to 0.02 eV (1.4%), a wider cell (where the site was the same) by 0.03 eV (2.2%), and more held layers by 0.04 eV (3.0%), where the percentages are of those energies' mean size.", "method": "Plane-wave PAW DFT. rev-vdW-DF2 made the structures and vibrations, from starts that learned potentials proposed, and r²SCAN+rVV10, optB88-vdW and RPBE are single points on those structures. optB88-vdW is close kin to rev-vdW-DF2, so their agreement shows little, and RPBE has no dispersion, so it binds large fragments too weakly. A star marks what is adsorbed. Each fragment is alone in its cell on a clean face, where a film that grows is crowded and rough. Energies are electronic, with no zero-point energy unless they say so. The slab is Cu64, with its lowest 32 atoms held, in a cell of 0.90 nm² by 25 Å, with a dipole correction. Its k-mesh is 2×2 shifted for structures and 4×4 shifted for energies, which are extrapolated from a Gaussian smearing of 0.2 eV. Each energy had a search for lower electronic states. rev-vdW-DF2's also tested for a magnet, and the other methods have spin only where it found one. Free molecules and solids were relaxed in rev-vdW-DF2 too, in cells and meshes of their own, and each method has one cutoff for them and the slab. Atoms count as bonded within 1.22 times the sum of their covalent radii plus 0.1 Å, and hollows of different stacking aren't told apart. Wavenumbers are with the slab held still, so by the reduced mass the stretch of a bond to one of its atoms is too low, by up to about half where that atom is much the lighter.", "search": "The learned potential PET-MAD relaxed 40 starts, which were made by docking it at random sites. It then tried 16 changes to the lowest. Another learned potential relaxed 96 more starts. DFT relaxed 5 of the proposed structures.", "known_errors": ["Against 9 binding energies of H, O and small molecules on Ru, Rh and Ir, derived from measurements, the mean absolute error was 0.33 eV (29% of the mean size) in rev-vdW-DF2, 0.49 (43%) in r²SCAN+rVV10, 0.33 (29%) in optB88-vdW and 0.29 (25%) in RPBE. In rev-vdW-DF2, all of them were too strong. RPBE's error is mostly that of NH₃ and two alkanes, which it binds too weakly or not at all. In rev-vdW-DF2, 7 differences between them of over 0.2 eV (0.61 on average) were 25% off, and 100% had the right sign. So rev-vdW-DF2 missed our pass mark (0.2 eV and 25%, with differences under 50% off and 85% right in sign). Trends between faces are barely tested. No measured case had a halogen, a precursor or a large ligand, or was on Mo or a compound.", "A random 75 early fragments were searched again, about three times as hard and from another seed. In rev-vdW-DF2 that found a state over 0.1 eV lower (3% of a mean formation energy) in 6 of them, by at most 0.8 eV. The larger ones among them had had about 50 to 65 starts on PET-MAD, where later ones have 112."], "adsorption_energy_eV": {"reaction": "HCN(g) → HCN*", "rev-vdW-DF2": -0.36, "r²SCAN+rVV10": -0.53, "optB88-vdW": -0.37, "RPBE": 0.1, "range": "0.63 eV, 185% of their mean size (0.17 eV without RPBE)", "signs": "differ, but only by RPBE's"}, "formation_energy_eV": {"reaction": "CH4(g) + NH3(g) → HCN* + 3 H2(g)", "rev-vdW-DF2": 2.85, "r²SCAN+rVV10": 3.06, "optB88-vdW": 2.73, "RPBE": 3.3, "range": "0.57 eV, 19% of their mean size (0.33 eV without RPBE)", "signs": "agree"}, "desorption": {"about": "Whole, by detailed balance with an ideal gas, assuming that every collision sticks with no barrier, on 15 sites a nm². It may react sooner. The adsorbate's atoms vibrate harmonically on a rigid slab, with imaginary modes and those under 50 cm⁻¹ raised to that, which understates the entropy of what is loosely bound.", "°C": [200, 300, 400], "rev-vdW-DF2_zero_point_change_on_adsorbing_eV": 0.03, "free_energy_of_adsorption_at_10_Pa_eV": {"rev-vdW-DF2": [0.69, 0.9, 1.11], "r²SCAN+rVV10": [0.53, 0.74, 0.95], "optB88-vdW": [0.69, 0.89, 1.1]}, "log10_rate_constant_per_s": {"rev-vdW-DF2": [11.5, 12.1, 12.4], "r²SCAN+rVV10": [9.8, 10.6, 11.2], "optB88-vdW": [11.5, 12.0, 12.4], "range": [1.7, 1.5, 1.2]}, "unbound_at_this_structure_or_too_weakly_bound_for_a_rate_in": ["RPBE"]}, "in_rev-vdW-DF2": {"bonded": "N to 1 Cu", "bonds_to_the_slab_Å": {"N3–Cu(s)": [1.95]}, "own_bonds_Å": {"C1–H2": 1.07, "C1–N3": 1.16}, "bader_charge_e": -0.04, "bader_charges_e": {"C1": 0.93, "H2": 0.22, "N3": -1.19}, "work_function_eV": {"clean": 5.02, "with_it": 3.56}, "d_band_centre_of_the_bonded_atoms_when_clean_eV": -2.44, "largest_move_of_a_slab_atom_Å": 0.14, "wavenumbers_cm-1": "43 53 189 192 234 638 640 2092 3351", "poses_and_their_eV_above_it_on_the_structures_mesh": [["N to 1 Cu", 0.0], ["C to 3 Cu; N to 3 Cu", 0.03], ["C to 1 Cu; N to 1 Cu", 0.15]], "structure_Å": "C1 0.00 0.00 3.25; H2 -0.01 -0.01 4.32; N3 0.01 0.01 2.09; Cu(s) 0.02 0.02 0.14"}, "run_times": ["a search for a fragment's poses with the learned potential PET-MAD (67 atoms): 182 s on 16 vCPUs (Intel Xeon).", "relaxations with a learned potential, and not DFT (67 atoms): 11 s on one shared H100.", "rev-vdW-DF2 relaxation of a slab, 6 runs (64 to 67 atoms): 33 to 491 s each on 16 vCPUs (AMD EPYC, Intel Xeon).", "rev-vdW-DF2 single point on a slab, with a search for lower electronic states, 4 runs (64 to 67 atoms): 22 to 346 s each on 16 vCPUs (AMD EPYC).", "r²SCAN+rVV10 single point on a slab, with a search for lower electronic states, 2 runs (64 to 67 atoms): 204 to 210 s each on 16 vCPUs (AMD EPYC).", "optB88-vdW single point on a slab, with a search for lower electronic states, 2 runs (64 to 67 atoms): 73 to 263 s each on 16 vCPUs (Intel Xeon).", "RPBE single point on a slab, with a search for lower electronic states, 2 runs (64 to 67 atoms): 50 to 52 s each on 16 vCPUs (AMD EPYC).", "rev-vdW-DF2 force constants of an adsorbate by finite differences in the DFT code (67 atoms): 619 s on 16 vCPUs (Intel Xeon)."]}